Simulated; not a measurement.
{"formula": "LaFeN3", "space_group": "C2/m", "property": "band gap", "method": {"name": "HSE06, without phonons or spin–orbit coupling", "program": "dft", "known_error": "In our tests on 44 magnetic insulators of 3d metals, HSE06 missed the measured gap, mostly an edge of absorption, by 0.7 eV on average, and was usually too wide."}, "notes": ["Whether the gap is direct is judged in the zone of the magnetic cell, which is twice as large as the crystal's primitive cell and folds its bands.", "HSE06 can open a false gap in a magnetic chalcogenide, pnictide or intermetallic compound of V, Cr, Fe, Co or Ni that is really a metal, or make a real gap far too wide: in one of our tests three times the measured one.", "The remaining notes are on the crystal's structure and ground state.", "r²SCAN can choose the wrong magnetic order, or give one to a crystal that really has none."], "values": {"band_gap_eV": 1.74, "gap_type": "indirect", "least_direct_gap_eV": 1.79}, "structure": {"cell": {"a": 10.929, "b": 4.007, "c": 7.457, "beta": 102.24}, "sites": [["La", "4i", 0.1747, 0, 0.2867], ["Fe", "4i", 0.4592, 0, 0.3449], ["N", "4i", 0.3491, 0, 0.9558], ["N", "4i", 0.3709, 0, 0.5324], ["N", "4i", 0.3938, 0, 0.116]], "relaxed_in": "r²SCAN", "starting_structure": "a calculated one from the Alexandria database"}, "ground_state": {"method": "r²SCAN", "program": "dft", "energy_above_hull_meV_per_atom": 203, "band_gap_eV": 0.98, "magnetic_order": "antiferromagnetic"}, "notes_on_the_results": {"notes": ["The remaining notes are on the crystal's structure and ground state.", "Another structure of this formula, one built by analogy with a form of LaMnN₃, in space group C2/m too but with its atoms arranged differently, lies 38 meV per atom below the crystal."]}, "run_times": {"this_property": ["HSE06 single point with band energies (20 atoms, 24 k-points, bands at 8 k-points, spin-polarised): 67 s on 16 vCPUs (AMD EPYC)."]}}